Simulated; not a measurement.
{"formula": "Na3Pr2TmSe6", "space_group": "C2/m", "property": "electric field gradients and quadrupole couplings", "method": {"name": "r²SCAN+rVV10", "program": "our DFT code", "known_error": "In our tests on 74 crystals, 83 quadrupole couplings of various elements lay typically 10% from the measured ones, and within 25% four times in five, though small ones can be far off."}, "notes": ["The gradients are for atoms at rest. Vzz is the tensor's principal value of largest size. A coupling is the size of eQVzz/h, for the isotope's tabulated quadrupole moment Q (Stone, IAEA, INDC(NDS)-0833, 2021). A site's number counts its element's sites in the structure's order.", "Any hyperfine field from the 4f moments of Pr and Tm is left out.", "The remaining notes are on the crystal's structure and ground state.", "Pr and Tm are calculated as trivalent, with their 4f electrons held in the core, so those moments and levels are left out. Their PAW files are pslibrary's, regenerated with an added f projector that was set by agreement with VASP.", "Tm's empty 4f level may really lie below the conduction band, and narrow the gap.", "The gap in r²SCAN+rVV10 is usually too narrow, unless a real 4f level lies inside it."], "values": {"sites": {"Na1": {"Vzz_1e21_V_per_m2": 0.36, "asymmetry": 0.42, "Vzz_axis": "towards a neighbouring Se", "isotope": "23Na", "quadrupole_coupling_size_MHz": 0.912, "highest_NQR_line_MHz": 0.469}, "Na2": {"Vzz_1e21_V_per_m2": -0.181, "asymmetry": 0.17, "Vzz_axis": "towards a neighbouring Se", "isotope": "23Na", "quadrupole_coupling_size_MHz": 0.454, "highest_NQR_line_MHz": 0.228}, "Pr": {"Vzz_1e21_V_per_m2": null}, "Tm": {"Vzz_1e21_V_per_m2": null}, "Se1": {"Vzz_1e21_V_per_m2": 1.59, "asymmetry": 0.27}, "Se2": {"Vzz_1e21_V_per_m2": 1.57, "asymmetry": 0.08}}}, "structure": {"cell": {"a": 7.286, "b": 12.622, "c": 7.295, "beta": 109.5}, "sites": [["Na", "2a", 0, 0, 0], ["Na", "4g", 0, 0.3316, 0], ["Pr", "4h", 0, 0.1663, 0.5], ["Tm", "2d", 0, 0.5, 0.5], ["Se", "4i", 0.2595, 0, 0.7369], ["Se", "8j", 0.2393, 0.3399, 0.7381]], "relaxed_in": "r²SCAN+rVV10", "starting_structure": "a calculated one from the Alexandria database"}, "ground_state": {"method": "r²SCAN+rVV10", "program": "our DFT code", "energy_above_hull_meV_per_atom": 8, "magnetic_order_without_4f_moments": "none"}, "notes_on_the_results": {"notes": ["In 10²¹ V/m², Vzz comes out as +2.55 (asymmetry 0.11) at Pr and −0.75 (asymmetry 0.34) at Tm. That isn't given as a value, since the 4f electrons are frozen as a round shell, which leaves out their own gradient."]}, "run_times": {"this_property": ["Our DFT code, r²SCAN+rVV10 single point with electric field gradients (12 atoms, 5×5×5 k-mesh): 9 s on 16 vCPUs (Intel Xeon)."]}}